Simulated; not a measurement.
{"formula": "Ba6Pd2PtAu", "space_group": "R3", "property": "plasma frequency and Fermi velocity", "method": {"name": "r²SCAN", "program": "The DFT code and BoltzTraP2 26.3.1", "known_error": "In our tests on 28 metals, its plasma frequencies missed the measured ones by 13% in the median and were mostly too high, most of all in the magnets Fe and FeSn, at 1.7 and 2.6 times the measured."}, "notes": ["BoltzTraP2 interpolated the bands from 270 irreducible k-points. The sums over the Fermi surface are at 300 K, without spin–orbit coupling. The plasma frequency is Drude's, unscreened. All electrons are taken to have one mean free path λ, which isn't calculated. Correlations that make electrons heavier are left out."], "structure": {"cell": {"a": 7.92, "c": 22.533}, "sites": [["Ba", "9b", 0.0029, 0.339, 0], ["Ba", "9b", 0.0254, 0.677, 0.4957], ["Pd", "3a", 0, 0, 0.4161], ["Pd", "3a", 0, 0, 0.9203], ["Pt", "3a", 0, 0, 0.7434], ["Au", "3a", 0, 0, 0.2425]], "relaxed_in": "r²SCAN", "starting_structure": "a calculated one from the Alexandria database"}, "values": {"plasma_frequency_eV": 2.05, "rms_fermi_velocity_1e5_m_per_s": 3.1, "resistivity_times_mean_free_path_1e-16_ohm_m2": 41.1, "lowest_plasma_frequency_eV": 1.92, "highest_plasma_frequency_eV": 2.27, "resistivity_times_mean_free_path_along_best_axis_1e-16_ohm_m2": 36.0, "resistivity_times_mean_free_path_along_worst_axis_1e-16_ohm_m2": 44.3}, "ground_state": {"method": "r²SCAN", "program": "dft", "energy_above_hull_meV_per_atom": 42, "magnetic_order": "none"}, "notes_on_the_results": {"notes": ["The plasma frequency is 1.92 eV in the ab plane and 2.27 along c, with a root mean square of 2.05. On their own k-mesh, these sums have 0.68 states per eV and atom at the Fermi level.", "The resistivity times λ is 44.3 × 10⁻¹⁶ Ω m² in the ab plane and 36.0 along c, with a harmonic mean of 41.1."]}, "run_times": {"this_property": ["r²SCAN single point with band energies, 5 runs (10 atoms, 5×5×5 k-mesh): from 14 s (bands at 36 k-points) to 53 s (bands at 320 k-points) on 16 vCPUs, summing to 2.7 min.", "BoltzTraP2, band interpolation and Boltzmann transport, 3 runs (10 atoms, 6 bands): from 2 s (36 irreducible k-points) to 2 s (270 irreducible k-points) on 4 vCPUs (Intel Xeon), summing to 6 s.", "Together these used 44 vCPU-minutes."]}}